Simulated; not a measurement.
{"material": "amorphous SiO₂/largely crystalline HfO₂ with an oxide layer of 50% Ce and 50% Ti", "family": "dipole layers between amorphous silica and largely crystalline hafnia", "design": {"dopant": "Ti", "codopant": "Ce", "share": 50}, "added_cations_1e14_per_cm2": {"Ce": 3.63, "Ti": 3.63}, "method": "Learned potentials made this structure. NEP89 quenched the two films, and PET-MAD relaxed them, and then, with every mass set to 25 u, melted the middle of the stack at 5000 K, held it at 3200 K for 4.5 ps, cooled it to 1400 K in 9 ps and then to 100 K, and relaxed it. r²SCAN at 500 eV (PAW, Γ point, dipole correction) then relaxed it for up to 12 steps, towards 0.12 eV/Å. Atoms tagged 0 stayed where the potentials put them, and those tagged 2 moved as one body. The undoped stacks' and crystalline oxides' values were calculated beforehand in the DFT code, with the same PAW files. A threshold shift is the vacuum step of a blank, which is the same stack with a layer of HfO₂, less this stack's.", "check_against_measurements": "This method missed its check: for six elements, differences between mean shifts were 0.32 V off, where 0.25 was allowed and predicting no change gives 0.44. That supports a large change's direction, and not its size. The other quantities are unchecked. No measured shift was compared for Ce. Measured with Ti alone, in other stacks: about +0.25 V for 1 nm of its oxide (Maeng et al., Applied Physics Letters 96, 082905, 2010).", "limits": "There is no silicon channel, gate metal or fixed charge, and the layer was put at the interface by hand. The potentials have no explicit long-range electrostatics. PET-MAD's energies favour large dipoles more than r²SCAN's do, so it probably exaggerates differences between layers. The slab's free faces can set its gap. The melt's height is fixed by an assumed volume for each oxide, which the added thickness mostly repeats.", "note": "This is one small glass. Its step scatters from glass to glass by 0.6 to 1.2 V, depending on the layer, so only the mean of many is a prediction. A state's shares are as the DFT code divides it among the atoms, and another division would give other shares.", "zero_of_the_shifts": "The blank only adds HfO₂ to HfO₂, which should shift nothing, yet its vacuum step lies 0.26 ± 0.05 V from that of the stack with no layer, for an unknown cause. So the zero of these shifts is unsure by about that much, and those from the blank were mostly more negative than the measured ones.", "threshold_shift_of_all_cells_V": {"mean": -0.348, "standard_error": 0.055, "cells": 124, "mean_from_the_stack_with_no_layer": -0.085}, "r2SCAN": {"vacuum_step_hafnia_less_silica_eV": -1.6, "slab_gap_eV": 1.088, "highest_filled_state_shares": {"O": 0.95, "Si": 0.0, "Hf": 0.05, "Ce": 0.0, "Ti": 0.0}, "lowest_empty_state_shares": {"O": 0.04, "Si": 0.0, "Hf": 0.0, "Ce": 0.96, "Ti": 0.0}, "threshold_shift_V": -0.018, "largest_force_left_eV_per_angstrom": 0.538, "dopants": {"Ce": {"effective_coordination_number": 5.12, "oxygen_bond_angstrom": 2.247, "share_of_its_oxygens_on_Si": 0.35, "share_of_its_oxygens_on_Hf": 0.55}, "Ti": {"effective_coordination_number": 4.29, "oxygen_bond_angstrom": 1.848, "share_of_its_oxygens_on_Si": 0.29, "share_of_its_oxygens_on_Hf": 0.59}}, "Si_O_Si_bridges": 41, "oxygens_on_one_Si": 14, "O_O_bonds": 0}, "structure_from_the_learned_potentials": {"cell_angstrom": [10.5, 10.5, 29.0], "elements": "O O O O Si O Si O O O O O Si O O Si Si Si O Si Si O O O Si O Si O O Si O O O Si O O O O O Si Si O O Si O O O O O Si Si O O O O O O Si Si O Si O O O Si Si O O Si O O Si O O Hf Hf O O O O O O O O O Hf Hf O Hf O Hf Hf Hf Hf O O Hf O Hf O O O O O O O O Hf Hf O Hf Hf Hf O O O Hf O O O O O O Hf O Hf O O O O O O Hf Hf O O O Hf O O O O Hf Hf Ce O Ti O O Ti O O Ti O O Ti O Ce O O O O O O O O Ce Ce", "tags": "101100001101111010111001000011101101111100010001011101000000111001010010112112121122211212111222212212111212222211222221211211111212212111122212111111111111111111111111", "positions_angstrom": [[2.492, 6.747, 10.778], [8.443, 6.073, 7.761], [7.302, 7.906, 11.195], [5.601, 9.892, 11.795], [9.724, 2.888, 8.242], [2.887, 0.908, 7.947], [4.263, 3.494, 6.915], [10.034, 6.24, 5.751], [0.878, 9.23, 9.997], [2.879, 4.686, 16.74], [4.219, 4.968, 6.248], [9.14, 6.34, 10.325], [3.403, 1.816, 9.209], [4.853, 7.7, 10.331], [3.713, 5.533, 12.82], [7.697, 0.242, 5.772], [2.622, 1.874, 12.033], [8.454, 5.959, 6.128], [5.453, 5.802, 15.084], [4.486, 4.467, 11.865], [5.781, 8.267, 11.568], [3.634, 6.554, 8.109], [2.22, 6.694, 5.945], [9.1, 2.03, 9.495], [1.938, 1.7, 6.86], [7.77, 4.581, 5.538], [6.352, 8.117, 6.032], [4.83, 7.526, 5.887], [8.666, 3.255, 11.903], [5.923, 0.466, 10.604], [6.852, 1.758, 10.884], [3.028, 2.708, 6.159], [8.91, 8.835, 8.953], [8.743, 5.307, 9.17], [8.655, 2.882, 7.055], [7.61, 4.199, 9.687], [5.534, 7.502, 12.966], [3.769, 3.03, 12.151], [2.285, 1.93, 10.413], [8.042, 2.79, 10.485], [7.491, 9.409, 8.415], [9.236, 10.458, 5.328], [0.541, 7.594, 7.846], [2.683, 6.725, 12.455], [6.641, 9.567, 5.3], [3.904, 3.24, 8.507], [10.012, 4.357, 8.877], [6.643, 9.975, 9.599], [6.643, 8.289, 7.614], [3.832, 6.535, 9.787], [1.28, 2.147, 14.615], [1.385, 6.482, 13.368], [7.672, 0.173, 7.406], [9.451, 9.036, 16.317], [0.144, 10.117, 7.613], [0.609, 8.67, 5.445], [5.844, 3.1, 6.744], [0.024, 8.908, 8.694], [0.727, 7.261, 6.245], [7.322, 1.73, 5.22], [8.639, 7.138, 11.653], [1.274, 2.129, 12.958], [4.391, 5.092, 10.347], [1.306, 0.767, 5.688], [0.179, 10.134, 5.983], [5.542, 7.355, 14.586], [0.671, 2.4, 7.661], [8.355, 6.053, 12.827], [3.73, 6.478, 6.512], [7.495, 7.1, 5.486], [4.603, 1.038, 9.918], [7.357, 3.101, 6.126], [10.236, 5.436, 20.161], [0.018, 2.056, 20.158], [7.477, 7.309, 23.352], [6.267, 3.975, 19.635], [5.349, 4.475, 17.907], [8.625, 2.059, 23.78], [9.968, 6.506, 15.612], [8.951, 3.81, 21.967], [7.51, 9.011, 20.024], [4.973, 9.114, 20.025], [3.374, 5.555, 23.777], [0.977, 3.806, 21.774], [0.938, 9.058, 23.733], [1.256, 0.372, 19.592], [8.982, 9.188, 18.581], [8.626, 9.057, 23.78], [1.056, 7.301, 19.589], [6.225, 3.811, 21.767], [6.29, 0.201, 19.612], [3.396, 9.896, 14.454], [3.57, 9.027, 18.157], [7.477, 3.809, 23.353], [3.38, 9.062, 23.776], [6.184, 9.06, 23.721], [4.816, 9.061, 22.247], [9.954, 7.256, 18.339], [10.068, 9.059, 22.258], [3.38, 2.059, 23.776], [5.442, 10.471, 17.678], [3.696, 3.809, 21.959], [0.128, 10.423, 17.953], [3.004, 0.377, 12.554], [4.823, 7.353, 18.165], [3.701, 7.31, 21.967], [9.725, 8.23, 12.143], [4.816, 2.061, 22.246], [7.48, 0.308, 23.353], [0.936, 2.06, 23.735], [10.068, 2.06, 22.259], [2.23, 3.808, 23.357], [6.298, 7.41, 19.58], [5.544, 2.076, 19.983], [8.949, 7.312, 21.962], [6.18, 5.56, 23.724], [2.23, 7.309, 23.358], [6.227, 7.308, 21.765], [0.979, 7.312, 21.773], [4.978, 5.605, 20.143], [3.7, 0.312, 21.96], [2.704, 1.551, 15.15], [7.903, 3.501, 18.476], [2.234, 0.309, 23.358], [3.131, 0.548, 18.836], [8.979, 5.427, 18.482], [3.117, 3.54, 19.143], [7.838, 5.633, 16.761], [2.234, 8.964, 19.674], [0.932, 5.563, 23.725], [1.193, 9.54, 14.319], [8.622, 5.562, 23.776], [4.814, 5.559, 22.249], [3.618, 5.64, 18.395], [6.184, 2.062, 23.72], [7.471, 5.722, 19.778], [5.423, 2.523, 16.227], [1.122, 3.797, 19.591], [10.297, 9.135, 20.148], [8.953, 0.309, 21.967], [0.978, 0.308, 21.778], [6.228, 0.308, 21.767], [6.358, 4.418, 16.093], [10.064, 5.562, 22.252], [3.328, 2.318, 17.422], [7.612, 3.787, 14.659], [6.137, 0.845, 16.128], [0.89, 3.645, 15.04], [5.219, 0.162, 14.755], [0.579, 9.953, 15.994], [7.046, 7.863, 15.036], [7.538, 7.905, 17.815], [8.388, 7.435, 16.141], [6.024, 4.338, 12.302], [0.163, 1.194, 15.457], [7.701, 4.364, 12.986], [7.896, 1.268, 16.181], [1.056, 9.201, 12.091], [3.03, 8.316, 12.753], [2.182, 5.652, 19.826], [4.289, 8.186, 15.176], [2.295, 7.24, 17.826], [8.106, 0.584, 18.748], [2.477, 9.736, 16.483], [10.454, 4.208, 17.901], [1.293, 2.128, 18.111], [9.378, 2.038, 17.512], [1.303, 5.669, 15.505]]}, "structure_after_r2SCAN": {"cell_angstrom": [10.5, 10.5, 29.0], "elements": "O O O O Si O Si O O O O O Si O O Si Si Si O Si Si O O O Si O Si O O Si O O O Si O O O O O Si Si O O Si O O O O O Si Si O O O O O O Si Si O Si O O O Si Si O O Si O O Si O O Hf Hf O O O O O O O O O Hf Hf O Hf O Hf Hf Hf Hf O O Hf O Hf O O O O O O O O Hf Hf O Hf Hf Hf O O O Hf O O O O O O Hf O Hf O O O O O O Hf Hf O O O Hf O O O O Hf Hf Ce O Ti O O Ti O O Ti O O Ti O Ce O O O O O O O O Ce Ce", "tags": "101100001101111010111001000011101101111100010001011101000000111001010010112112121122211212111222212212111212222211222221211211111212212111122212111111111111111111111111", "positions_angstrom": [[2.35, 6.563, 10.487], [8.443, 6.073, 7.761], [7.061, 7.83, 10.901], [5.567, 9.998, 11.738], [9.724, 2.888, 8.242], [2.887, 0.908, 7.947], [4.263, 3.494, 6.915], [10.034, 6.24, 5.751], [0.856, 9.229, 10.011], [2.417, 5.929, 16.41], [4.219, 4.968, 6.248], [9.157, 6.424, 10.294], [3.356, 1.856, 9.19], [4.59, 7.972, 10.138], [3.374, 5.703, 12.724], [7.697, 0.242, 5.772], [2.453, 2.336, 11.882], [8.454, 5.959, 6.128], [5.268, 6.522, 14.986], [4.441, 4.734, 11.925], [5.613, 8.4, 11.326], [3.634, 6.554, 8.109], [2.22, 6.694, 5.945], [9.09, 2.106, 9.557], [1.938, 1.7, 6.86], [7.77, 4.581, 5.538], [6.352, 8.117, 6.032], [4.83, 7.526, 5.887], [8.515, 3.37, 11.999], [5.892, 0.573, 10.553], [6.789, 1.878, 10.845], [3.028, 2.708, 6.159], [8.904, 8.847, 8.96], [8.772, 5.346, 9.167], [8.655, 2.882, 7.055], [7.612, 4.291, 9.723], [5.26, 7.632, 12.689], [3.804, 3.24, 11.967], [2.176, 2.15, 10.285], [8.013, 2.892, 10.52], [7.491, 9.409, 8.415], [9.236, 10.458, 5.328], [0.541, 7.594, 7.846], [2.369, 6.826, 12.11], [6.641, 9.567, 5.3], [3.904, 3.24, 8.507], [10.012, 4.357, 8.877], [6.621, 10.072, 9.556], [6.643, 8.289, 7.614], [3.802, 6.608, 9.716], [0.965, 3.108, 14.273], [0.994, 6.782, 12.954], [7.672, 0.173, 7.406], [9.122, 10.122, 15.918], [0.144, 10.117, 7.613], [0.609, 8.67, 5.445], [5.844, 3.1, 6.744], [0.024, 8.908, 8.694], [0.727, 7.261, 6.245], [7.322, 1.73, 5.22], [8.464, 7.29, 11.48], [1.182, 3.043, 12.653], [4.611, 5.35, 10.416], [1.306, 0.767, 5.688], [0.179, 10.134, 5.983], [5.287, 7.944, 14.255], [0.671, 2.4, 7.661], [8.206, 6.26, 12.719], [3.73, 6.478, 6.512], [7.495, 7.1, 5.486], [4.504, 1.078, 9.967], [7.357, 3.101, 6.126], [9.922, 6.665, 19.778], [-0.244, 3.302, 19.81], [7.209, 8.561, 22.987], [5.965, 5.187, 19.279], [4.919, 5.536, 17.583], [8.356, 3.311, 23.414], [9.648, 7.734, 15.056], [8.683, 5.062, 21.602], [7.261, 10.229, 19.611], [4.73, 10.362, 19.704], [3.106, 6.807, 23.412], [0.709, 5.058, 21.409], [0.67, 10.31, 23.367], [0.905, 1.613, 19.224], [8.7, 10.393, 18.15], [8.358, 10.309, 23.415], [0.806, 8.58, 19.261], [5.957, 5.063, 21.402], [6.124, 1.451, 19.277], [3.229, 10.592, 14.379], [3.337, 10.276, 17.994], [7.209, 5.061, 22.988], [3.112, 10.314, 23.411], [5.916, 10.312, 23.356], [4.548, 10.313, 21.881], [9.779, 8.491, 17.931], [9.8, 10.312, 21.892], [3.111, 3.312, 23.41], [5.227, 11.532, 17.431], [3.428, 5.061, 21.594], [-0.056, 11.475, 17.514], [2.587, 0.868, 12.584], [4.571, 8.562, 17.833], [3.432, 8.562, 21.602], [9.35, 8.53, 11.991], [4.548, 3.313, 21.881], [7.212, 1.56, 22.988], [0.667, 3.313, 23.369], [9.8, 3.312, 21.894], [1.962, 5.06, 22.991], [6.03, 8.624, 19.23], [5.288, 3.295, 19.619], [8.681, 8.564, 21.596], [5.911, 6.812, 23.359], [1.962, 8.561, 22.992], [5.958, 8.56, 21.4], [0.71, 8.564, 21.408], [4.681, 6.815, 19.76], [3.431, 1.564, 21.594], [2.42, 2.992, 14.972], [7.472, 4.734, 17.88], [1.966, 1.561, 22.993], [2.787, 1.838, 18.498], [8.682, 6.776, 18.116], [2.704, 4.738, 18.777], [7.672, 6.781, 16.307], [1.963, 10.257, 19.471], [0.664, 6.816, 23.36], [1.121, 9.835, 14.34], [8.354, 6.814, 23.411], [4.545, 6.811, 21.883], [3.298, 6.878, 18.044], [5.916, 3.314, 23.355], [7.173, 6.907, 19.406], [5.236, 3.46, 16.012], [0.741, 5.034, 19.185], [9.987, 10.392, 19.758], [8.684, 1.561, 21.602], [0.71, 1.56, 21.412], [5.959, 1.56, 21.402], [6.286, 5.273, 16.064], [9.796, 6.814, 21.887], [3.008, 3.535, 17.044], [7.717, 4.411, 14.871], [5.914, 1.79, 15.858], [0.091, 4.38, 14.796], [4.944, 1.05, 14.562], [0.348, 10.769, 15.714], [6.681, 8.761, 14.563], [7.329, 8.95, 17.475], [8.053, 8.521, 15.682], [5.892, 4.604, 12.638], [0.015, 1.866, 14.893], [7.654, 4.591, 13.069], [7.71, 2.064, 15.768], [0.779, 9.343, 12.118], [2.683, 8.43, 12.25], [1.867, 6.876, 19.453], [4.023, 8.836, 14.708], [2.078, 8.577, 17.6], [7.885, 1.827, 18.306], [2.43, 10.941, 16.202], [10.117, 5.529, 17.433], [0.831, 3.34, 17.621], [9.166, 3.23, 16.74], [0.718, 6.471, 15.206]]}, "run_times": ["melt and quench of 2 cells with the learned potential PET-MAD, 64 runs (168 atoms): 2,435 to 5,540 s each on 4 vCPUs (AMD EPYC, Intel Xeon).", "r²SCAN relaxation, 128 runs (168 atoms): 388 to 6,854 s each on 16 vCPUs (AMD EPYC, Intel Xeon).", "HSE06 single point, 3 runs (168 atoms): 588 to 840 s each on 16 vCPUs (AMD EPYC)."]}